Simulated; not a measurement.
{"formula": "CuBr", "space_group": "F-43m", "property": "an insulator's onset of absorption, refractive index and limiting solar efficiency", "method": {"name": "an absorption spectrum, starting from the crystal as relaxed in r²SCAN", "program": "dft", "settings": {"gap": "own", "wavelength": 589, "thickness": 500}, "run_in": "r²SCAN", "by_quantity": ["optical gap: r²SCAN with independent particles and r²SCAN's gap, where absorption reaches 1 per μm", "birefringence: r²SCAN with independent particles and r²SCAN's gap, at long wavelengths; in size", "electronic permittivity: r²SCAN with independent particles and r²SCAN's gap", "refractive index: r²SCAN with independent particles and r²SCAN's gap, at long wavelengths"], "in_general": "Direct transitions are summed as independent particles, usually on r²SCAN's bands, and all are moved by one shift, to the chosen method's least direct gap. Excitons, local fields, phonons and spin–orbit coupling are left out. Abbe numbers are typically a quarter too high, and absorption near the edge is often only half the measured. The DFT code gives the shifted dielectric function and the gap's transitions, from few k-points, since it interpolates by k·p theory. Our own scripts work out the absorption, indices, Kane energy and a film's limiting efficiency under NREL's ASTM G173 spectrum."}, "structure": {"cell": {"a": 5.656}, "sites": [["Cu", "4a", 0, 0, 0], ["Br", "4c", 0.25, 0.25, 0.25]], "relaxed_in": "r²SCAN", "starting_structure": "a measured one from the Crystallography Open Database"}, "values": {"photon_energy_at_which_absorption_reaches_1_per_μm_in_eV": 0.96, "height_of_the_onset_of_absorption_above_the_band_gap_in_eV": 0.06, "Kane_energy_of_the_transition_across_the_least_direct_gap_in_eV": 2.33, "spread_of_the_onset_of_absorption_between_polarisations_in_eV": 0, "absorption_coefficient_at_589_nm_in_per_μm": 3.93, "limiting_solar_efficiency_of_a_film_500_nm_thick_in_%": 27.0, "refractive_index_at_589_nm": 2.3, "refractive_index_at_589_nm_if_that_lies_below_the_direct_gap": null, "long-wave_refractive_index_by_independent_particles": 2.3, "electronic_permittivity_by_independent_particles": 5.28, "birefringence_at_589_nm": 0, "birefringence_at_589_nm_if_that_lies_below_the_direct_gap": null, "long-wave_birefringence_by_independent_particles": 0, "Abbe_number": null}, "notes_on_the_results": {"notes": ["Optical spectrum by independent particles, in the DFT code with r²SCAN, without excitons, local fields, phonons or spin–orbit coupling. The least direct gap is the same as in r²SCAN, 0.90 eV. That is also its band gap.", "The transition across r²SCAN's least direct gap, at Γ, is allowed: its Kane energy 2|p|²/m is 2.33 eV, as a mean over polarisations. That is summed over the 3 transitions within about 0.03 eV of the lowest.", "Averaged over polarisations, absorption reaches 1 per μm (10⁴ cm⁻¹) at 0.96 eV, which is 0.06 eV above the band gap of 0.90 eV, and 10 per μm at 3.36 eV. At 589 nm (2.10 eV) it is 3.9 per μm.", "Up to 8 eV, the mean ε₂ has peaks of 2.0 at 3.6 eV, 4.1 at 5.1 eV and 6.6 at 7.6 eV.", "With the ions held, the mean permittivity is 5.28 in the static limit, for a long-wave index of 2.30. At 589 nm the refractive index is 2.30. That photon's energy lies above the direct gap, so the index there is the real part of a complex one, and can change fast with the wavelength. The index rises by 0.0291 from 656 to 486 nm, for an Abbe number of 44.8, which doesn't count, since the crystal absorbs at or near those wavelengths.", "Sunlight (AM1.5G) offers 52.1 mA/cm² above the band gap of 0.90 eV, of which a film 500 nm thick on a mirror, with no reflection at its front, absorbs 47.6. With only the radiative loss of a perfect absorber with that gap, the film's efficiency would be 27.0%."]}, "run_times": {"this_calculation": ["r²SCAN single point with independent-particle optics, 2 runs (2 atoms, 9×9×9 k-mesh): 6 s (1 k-point for the optics, 4 empty bands) and 14 s (10 empty bands) on 4 vCPUs (Intel Xeon)."]}}